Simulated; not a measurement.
{"step": "TaBr4* → TaBr3* + Br*", "face": "TaSi₂(10-12)", "about": "Part of a network of reactions for the thermal atomic layer deposition of TaSi2 on itself. The slab was cut from the crystal at rev-vdW-DF2's lattice (a = 4.800, c = 6.586 Å), and is 7.6 Å thick, with its lowest 52% of atoms held and Si outermost. In rev-vdW-DF2 it had the lowest surface energy of 24 endings of 6 low-index faces that aren't polar, each in its smallest cell, at chemical potentials midway between those of the film's equilibria with its two neighbouring solids. In rev-vdW-DF2's tests of this slab with Cl, CO and an adatom, a finer k-mesh than the energies' moved an energy of adsorption by up to 0.009 eV (0.6%), a wider cell (where the site was the same) by 0.01 eV (0.7%), and more held layers by 0.06 eV (3.8%), where the percentages are of those energies' mean size.", "method": "Plane-wave PAW DFT in our DFT code. rev-vdW-DF2 made the structures and vibrations, from starts that learned potentials proposed, and r²SCAN+rVV10, optB88-vdW and RPBE are single points on those structures. optB88-vdW is close kin to rev-vdW-DF2, so their agreement shows little, and RPBE has no dispersion, so it binds large fragments too weakly. A star marks what is adsorbed. Each fragment is alone in its cell on a clean face, where a film that grows is crowded and rough. Energies are electronic, with no zero-point energy unless they say so. The slab is Ta27Si60, with its lowest 45 atoms held, in a cell of 1.53 nm² by 25 Å, with a dipole correction. Its k-mesh is 2×2 shifted for structures and 3×3 shifted for energies, which are extrapolated from a Gaussian smearing of 0.2 eV. Each energy had a search for lower electronic states. rev-vdW-DF2's also tested for a magnet, and the other methods have spin only where it found one. Wavenumbers are with the slab held still, so by the reduced mass the stretch of a bond to one of its atoms is too low, by up to about half where that atom is much the lighter. Reactants and products are each at their lowest found, and apart, from runs that aren't among those timed here. Atoms count as bonded within 1.22 times the sum of their covalent radii plus 0.1 Å, and hollows of different stacking aren't told apart.", "search": "The learned potential PET-MAD began 18 scans and 40 guesses with the bonds half made, and refined the lowest, which it also tried at 24 other places. Another learned potential climbed from 32 copies of the lowest tops. DFT tried 3 of the lowest paths, and a lower one may exist. Moves between sites and conformers are taken to be faster than the step. One calculator jumped between all these structures, which is the likely cause of any warning on its trajectory's energy.", "known_errors": ["Against 15 barriers of small molecules on Ru, Rh, Ir and NiAl, derived from measurements (three are those of functionals that match molecular beams, one of them RPBE), the mean absolute error was 0.41 eV (46% of the mean size) in rev-vdW-DF2, 0.50 (55%) in r²SCAN+rVV10, 0.35 (39%) in optB88-vdW and 0.16 (18%) in RPBE. On average rev-vdW-DF2 put the 7 from the gas 0.56 eV (77%) too low, the 5 splittings on the surface 0.29 eV (31%) too low and the 3 recombinations 0.28 eV (22%) too high. In rev-vdW-DF2, 29 differences between them of over 0.2 eV (0.87 on average) were 58% off, and 86% had the right sign. So rev-vdW-DF2 missed our pass mark (0.2 eV and 25%, with differences under 50% off and 85% right in sign). RPBE met it. Trends between faces are barely tested. No measured case had a halogen, a precursor or a large ligand, or was on Mo or a silicide.", "In all 26 whole reactions that were checked against tabulated enthalpies (of metal halides, carbonyls and RuO₄), all four methods put the way from the gaseous precursor to the film too far uphill, by a mean 1.6 to 1.9 eV a molecule (47% to 57% of the mean size). Their spread doesn't show this error, and how it's shared among the steps is unknown.", "A random 162 steps were searched again on PET-MAD alone, about three times as hard and from another seed. In rev-vdW-DF2 its top was over 0.1 eV lower (about 14% of a typical barrier) in 24, and that much higher in 11. Only 10 of the lower ones were converged saddles that lead to the products, and those were at most 0.5 eV lower.", "As a test of the program alone, VASP made r²SCAN+rVV10 single points on the same structures for 1099 steps of smaller fragments without spin. Its barriers differed from our DFT code's by a mean 0.004 eV (0.6% of their mean size), and by at most 0.03."], "outcome": "The top is a saddle that was converged on DFT's forces, with a negative curvature along its mode. DFT relaxations from its two sides gave the structures before and after it. Those could stop at 0.05 eV/Å, so either may be a shelf and no true minimum.", "top_above_the_reactants_eV": {"rev-vdW-DF2": 0.04, "r²SCAN+rVV10": 0.03, "optB88-vdW": 0.02, "RPBE": 0.0, "range": "0.04 eV, of values near zero (0.02 eV without RPBE)"}, "reaction_energy_eV": {"rev-vdW-DF2": -0.55, "r²SCAN+rVV10": -0.79, "optB88-vdW": -0.59, "RPBE": -0.58, "range": "0.24 eV, 38% of their mean size (0.24 eV without RPBE)", "signs": "agree"}, "rates": {"about": "By transition-state theory, at kT/h over the highest in free energy of the top and the two sides, with no tunnelling, diffusion or count of equivalent paths. Where two fragments meet, a constant is per site, and is to be multiplied by both coverages. The adsorbate's atoms vibrate harmonically on a rigid slab, with imaginary modes and those under 50 cm⁻¹ raised to that, which understates the entropy of what is loosely bound.", "°C": [200, 300, 400], "forward": {"rev-vdW-DF2_zero_point_change_to_the_top_eV": 0.0, "rev-vdW-DF2_prefactor_over_the_top_at_300_°C_per_s": "2.1e+12", "log10_rate_constant_per_s": {"rev-vdW-DF2": [12.0, 12.0, 12.1], "r²SCAN+rVV10": [12.0, 12.1, 12.1], "optB88-vdW": [12.2, 12.2, 12.2], "RPBE": [12.4, 12.4, 12.4], "range": [0.4, 0.4, 0.3], "range_without_RPBE": [0.2, 0.2, 0.1]}}, "backward": {"rev-vdW-DF2_zero_point_change_to_the_top_eV": -0.01, "rev-vdW-DF2_prefactor_over_the_top_at_300_°C_per_s": "2.4e+12", "log10_rate_constant_per_s": {"rev-vdW-DF2": [6.3, 7.3, 8.1], "r²SCAN+rVV10": [3.7, 5.3, 6.3], "optB88-vdW": [6.0, 7.1, 7.9], "RPBE": [6.3, 7.4, 8.1], "range": [2.6, 2.1, 1.8], "range_without_RPBE": [2.6, 2.0, 1.8]}}}, "in_rev-vdW-DF2": {"apart": {"TaBr4*": "Ta to 5 Si and 2 Ta; Br to 1 Si (×2); Br to 1 Ta (×2)", "TaBr3*": "Ta to 4 Si and 2 Ta; Br to 1 Ta (×2)", "Br*": "Br to 1 Si and 1 Ta"}, "along_the_path": {"before": {"eV_against_the_top_on_the_structures_mesh": -0.03, "parting_Ta1–Br2_Å": 2.9, "bonded": "Ta to 5 Si and 2 Ta; Br to 1 Si (×2); Br to 1 Ta (×2)"}, "top": {"eV_against_the_top_on_the_structures_mesh": 0.0, "parting_Ta1–Br2_Å": 3.44, "bonded": "Ta to 5 Si and 2 Ta; Br to 1 Si (×2); Br to 1 Ta (×2)"}, "after": {"eV_against_the_top_on_the_structures_mesh": -0.01, "parting_Ta1–Br2_Å": 3.81, "bonded": "Ta to 5 Si and 2 Ta; Br to 1 Si (×2); Br to 1 Ta (×2)"}}, "at_the_top": {"bonds_to_the_slab_Å": {"Ta1–Si(s)": [2.5, 2.52, 2.74, 2.78, 2.97], "Ta1–Ta(s)": [3.0, 3.1], "Br2–Si(s)": [2.33], "Br3–Ta(s)": [2.78], "Br4–Si(s)": [2.48], "Br5–Ta(s)": [2.79]}, "own_bonds_Å": {"Ta1–Br3": 2.77, "Ta1–Br4": 2.84, "Ta1–Br5": 2.73}, "bader_charge_e": -1.02, "bader_charges_e": {"Ta1": 1.14, "Br2": -0.59, "Br3": -0.52, "Br4": -0.53, "Br5": -0.52}, "work_function_eV": {"clean": 4.94, "with_it": 5.13}, "d_band_centre_of_the_bonded_atoms_when_clean_eV": 0.62, "largest_move_of_a_slab_atom_Å": 0.37, "wavenumbers_cm-1": "9i 51 53 62 65 81 95 102 105 118 136 151 163 168 177", "structure_Å": "Ta1 0.00 0.00 0.88; Br2 0.08 -3.13 2.29; Br3 0.14 2.51 2.03; Br4 2.40 -0.07 2.39; Br5 -2.34 -0.62 2.13; Si(s) -0.15 -0.07 -1.62; Ta(s) -2.50 -1.05 -0.62; Ta(s) 0.66 2.47 -0.70; Si(s) 1.66 -1.54 -0.67; Si(s) -0.62 -2.80 0.09; Si(s) 2.54 0.77 0.06; Si(s) -1.83 1.45 -0.06"}}, "doubts": ["Some of these results are doubtful; see the notes after them."], "notes_on_the_results": {"doubts": ["TaBr3* moves distant atoms of the slab by up to 0.9 Å, so its energy may include a change of the face itself."]}, "run_times": ["a search for a fragment's poses with the learned potential PET-MAD (92 atoms): 907 s on 16 vCPUs (AMD EPYC).", "a search for a step's saddles with the learned potential PET-MAD (92 atoms): 825 s on 16 vCPUs (AMD EPYC).", "rev-vdW-DF2 search for a saddle and its ends in our DFT code, with the learned potential PET-MAD choosing the steps (92 atoms): 1,068 s on 16 vCPUs (AMD EPYC).", "rev-vdW-DF2 relaxation of a slab in our DFT code (87 atoms): 36 s on 16 vCPUs (AMD EPYC).", "rev-vdW-DF2 single point on a slab in our DFT code, with a search for lower electronic states, 3 runs (87 to 92 atoms): 24 to 430 s each on 16 vCPUs (AMD EPYC).", "r²SCAN+rVV10 single point on a slab in our DFT code, with a search for lower electronic states, 2 runs (87 to 92 atoms): 135 to 204 s each on 16 vCPUs (AMD EPYC).", "optB88-vdW single point on a slab in our DFT code, with a search for lower electronic states, 2 runs (87 to 92 atoms): 43 to 77 s each on 16 vCPUs (AMD EPYC).", "RPBE single point on a slab in our DFT code, with a search for lower electronic states, 2 runs (87 to 92 atoms): 48 to 74 s each on 16 vCPUs (AMD EPYC).", "searches for saddles and their ends with a learned potential, and not DFT (92 atoms): 19 s on one shared H100.", "rev-vdW-DF2 force constants of an adsorbate by finite differences in our DFT code (92 atoms): 662 s on 16 vCPUs (AMD EPYC)."]}